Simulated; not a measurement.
{"formula": "Sc2PdZn", "space_group": "Fm-3m", "property": "Bader charges", "method": {"name": "r²SCAN, with Bader's analysis of the density", "program": "our DFT code", "known_error": "In our tests on over 100 crystals, our DFT code's and VASP's mean charges of an element differed by 0.01 e in the median, and by about 0.3 e at most, in perchlorates, where our DFT code's match a calculation with all the electrons."}, "notes": ["A Bader charge is not an oxidation state: in a salt it's usually smaller, and in an alloy it also counts how the atoms share the space.", "Our own script averages the atoms' charges, and gives any maximum of the density on a bond between two like atoms of a non-metal or metalloid to those atoms.", "Electrons between the atoms, as in an electride, count as an atom's unless the density has a maximum there."], "structure": {"cell": {"a": 6.625}, "sites": [["Sc", "8c", 0.25, 0.25, 0.25], ["Pd", "4a", 0, 0, 0], ["Zn", "4b", 0.5, 0.5, 0.5]], "relaxed_in": "r²SCAN", "starting_structure": "a calculated one from the Open Quantum Materials Database"}, "values": {"mean_charges_e": {"Sc": 1.54, "Pd": -1.96, "Zn": -1.12}, "mean_basin_volumes_Å3": {"Sc": 11.5, "Pd": 27.7, "Zn": 22.0}}, "ground_state": {"method": "r²SCAN", "program": "our DFT code", "energy_above_hull_meV_per_atom": 17, "magnetic_order": "none"}, "notes_on_the_results": {"notes": ["The remaining notes are on the crystal's structure and ground state.", "The crystal lies 17 meV per atom above another structure of this formula, one from OQMD in space group P4/mmm."]}, "run_times": {"this_property": ["Our DFT code, r²SCAN single point with Bader charges (4 atoms, 14×14×14 k-mesh): 11 s on 4 vCPUs (Intel Xeon)."]}}